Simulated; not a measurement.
{"formula": "SrAu2S4", "space_group": "I4_1/a", "property": "dielectric response", "method": {"name": "r²SCAN perturbation theory, at 0 K", "program": "dft", "known_error": "In our tests against measurements, in r²SCAN, electronic permittivities over 5, in transition metals' compounds, were typically 16% too high (12 crystals), and static ones under 20 in those compounds were 13% off (10, mostly measured at room temperature)."}, "notes": ["In our tests on crystals that have gaps under 1.5 eV and no Pb or Bi, the electronic permittivity was up to 40% off.", "The indices and the reflectance, at normal incidence, hold well below the gap and above the vibrations, and the polarisability is by Clausius and Mossotti's relation. A single permittivity is a mean over directions, and the single index and the reflectance follow from the mean electronic permittivity. The principal indices are listed lowest first, and the birefringence is their spread.", "Tensors have x along a and y in the plane of a and b, and a Born tensor is that of the atom at its site's listed position, with a row for each direction of the field.", "The listed frequencies are harmonic, at Γ and transverse, with each degenerate set given once. Stability away from Γ wasn't calculated.", "The values leave out spin–orbit coupling."], "caution": "Some of these results are doubtful; see the notes after them.", "values": {"static_permittivity": 11.0, "electronic_permittivity": 8.69, "ionic_permittivity": 2.32, "refractive_index": 2.95, "principal_refractive_indices": [2.714, 2.714, 3.368], "birefringence": 0.653, "reflectance_below_the_gap": 0.243, "electronic_polarisability_Å3_per_formula_unit": 27.3, "static_permittivity_tensor": [[9.74, 0, 0], [0, 9.74, 0], [0, 0, 13.6]], "electronic_permittivity_tensor": [[7.37, 0, 0], [0, 7.37, 0], [0, 0, 11.3]], "born_charges_e": [{"site": "Sr", "mean": 2.53, "tensor": [[2.54, -0.08, 0], [0.08, 2.54, 0], [0, 0, 2.51]]}, {"site": "Au", "mean": 0.73, "tensor": [[1.67, 0.64, 0.02], [0.76, -0.23, 0.02], [0.91, -0.01, 0.76]]}, {"site": "S", "mean": -1.0, "tensor": [[-0.91, 0.28, 0.21], [0.18, -1.08, -0.5], [0.09, -0.35, -1.01]]}], "infrared_active_frequencies_cm-1": [65, 86, 95, 95, 108, 132, 204, 217, 319, 328, 351, 354], "permittivity_that_each_adds": [0.12, 0.08, 0.93, 0.03, 0.36, 0.02, 0.31, 0.12, 0.11, 0.0, 0.11, 0.13], "other_optical_frequencies_cm-1": [71, 80, 95, 113, 152, 156, 176, 182, 198, 276, 283, 296, 317, 327, 345, 365, 369], "highest_polar_longitudinal_frequency_cm-1": 360}, "structure": {"origin_choice": 2, "cell": {"a": 7.261, "c": 12.067}, "sites": [["Sr", "4a", 0, 0.25, 0.125], ["Au", "8d", 0, 0, 0.5], ["S", "16f", 0.1467, 0.0317, 0.3251]], "relaxed_in": "r²SCAN", "starting_structure": "a guess, made by putting other elements into another crystal's structure, and relaxing or resizing it with learned potentials"}, "ground_state": {"method": "r²SCAN", "program": "dft", "energy_above_hull_meV_per_atom": 0, "magnetic_order": "none"}, "notes_on_the_results": {"notes": ["The k-mesh may be coarse for the vibrations. It wasn't refined further, since a small error in their forces would change the static permittivity by under 4%.", "The least direct gap is only 1.04 eV in r²SCAN, whose gaps are usually too narrow, so the electronic permittivity and the figures that grow with it may be too large. In our tests r²SCAN's ε∞ was 7% above measurement in GaAs, but 29% in Cu₂O, whose band edge has d states.", "Of the 2.32 that the ions add to the mean permittivity, 0.93 comes from the vibration at 95 cm⁻¹ (kinetic energy 57% Sr and 35% Au), 0.36 from that at 108 cm⁻¹ (57% Sr, 30% Au and 13% S) and 0.31 from that at 204 cm⁻¹ (85% S and 13% Sr). The lowest vibration that adds 0.1 or more is at 65 cm⁻¹ (90% Au), and adds 0.12. The polar vibrations' mean frequency, weighted by what each adds and taken over inverse squares, is 110 cm⁻¹.", "The lowest optical vibration's kinetic energy is 90% Au, and the highest one's 88% S and 12% Au.", "The structure's symmetry forbids piezoelectricity.", "The remaining notes are on the crystal's structure and ground state.", "At its size, the gap in r²SCAN is typically 20 to 40% too narrow, by our tests, and can be under half the real one."]}, "run_times": {"this_property": ["r²SCAN DFPT Γ-point phonons, permittivity and Born charges with their ground state (14 atoms, 75 k-points, further k-points of its own for the field's response): 53 s on 16 vCPUs (AMD EPYC)."]}}